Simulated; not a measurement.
{"formula": "Ca3Mn2O6", "space_group": "I4/mmm", "property": "surface energy and band edges", "of": {"face": "(0 0 1)", "termination": "O, with Ca at 0.25 Å beneath it as cut"}, "method": {"name": "r²SCAN+U (U = 1.7 eV on Mn) on a slab, with HSE06 for the band edges that are marked so", "program": "dft", "known_error": "Magnets with a gap are untested, and on ten faces of other crystals ionisation energies were on average 0.8 eV too low in r²SCAN and 0.4 eV off in HSE06, and up to 1.7 and 1.1 too low. No slab in those tests had a U."}, "notes": ["The slab was started in the crystal's magnetic order, and no other was tried at the face.", "The band edges are the crystal's own, and leave out the face's states in the gap.", "The moments are sizes, for each element's outermost atoms, however deep those lie. Each is within a sphere whose radius is about 0.4 of its atom's shortest bond, so a change in that bond at the face changes the value by that alone.", "The cut breaks 14.4 Ca–O (2.22 Å) bonds per nm², for the two new faces together.", "In the slab's middle, the orbitals that have a U started from the crystal's own filling. Near its faces they went on from a thinner slab's, which had started from that too. The free atoms were slightly shaken. The outer ions' other fillings weren't searched, and one may lie lower.", "The slab is bare and stoichiometric. A learned potential (PET-OMat) chose its cut and starting positions, from which r²SCAN+U relaxed it, with its middle held. A reconstruction may have been missed.", "The remaining notes are on the crystal's structure and ground state.", "In our tests on oxides, the gap in r²SCAN with a U missed measured ones by 0.5 eV on average, and was about as often too wide as too narrow.", "r²SCAN+U can choose the wrong magnetic order, or give one to a crystal that really has none."], "caution": "Some of these results are doubtful; see the notes after them.", "structure": {"cell": {"a": 3.733, "c": 19.165}, "sites": [["Ca", "2a", 0, 0, 0], ["Ca", "4e", 0, 0, 0.1854], ["Mn", "4e", 0, 0, 0.4056], ["O", "4e", 0, 0, 0.3014], ["O", "8g", 0, 0.5, 0.0809]], "relaxed_in": "r²SCAN+U (U = 1.7 eV on Mn)", "starting_structure": "a calculated one from the Alexandria database", "slab": {"atoms": 66, "thickness_A": 28.7, "surface_cell": {"a": 5.28, "b": 5.28, "gamma": 90.0}}}, "values": {"surface_energy_J_per_m2": 1.11, "ionisation_energy_eV": 4.61, "electron_affinity_eV": 3.24, "ionisation_energy_hse06_eV": 5.38, "electron_affinity_hse06_eV": 2.57, "gap_at_face_eV": 1.02, "filled_surface_states_above_valence_top_eV": 0.36, "tensile_surface_stress_averaged_over_directions_N_per_m": 1.6, "outer_atoms_move_out_from_slab_middle_A": {"O": 0.01}, "moment_within_spheres_of_topmost_atoms_μB": {"Mn": 3.03}, "their_moment_within_spheres_in_the_crystal_μB": {"Mn": 3.06}}, "ground_state": {"method": "r²SCAN+U", "program": "dft", "energy_above_hull_meV_per_atom": 62, "magnetic_order": "antiferromagnetic"}, "notes_on_the_results": {"notes": ["Relaxed in a learned potential, the crystal itself gains a little by distorting, which may have lowered this surface energy by up to 0.06 J/m².", "In HSE06 the crystal and the slab may have their open shells in different states, so its band edges are less sure.", "Another cut of this face gives 1.12 J/m², as the mean of its two sides.", "The remaining notes are on the crystal's structure and ground state.", "Another structure of this formula, one built by analogy in space group R-3c, lies 52 meV per atom below the crystal."]}, "run_times": {"this_property": ["The learned potential PET-OMat, first guess at the structure, which DFT may not use (22 atoms): 15 s on 4 vCPUs (AMD EPYC).", "The learned potential PET-OMat, screening and relaxations of candidate slabs, 4 runs: from 2.4 min (at most 96 atoms, 1 face) to 8.2 min (at most 96 atoms, 9 faces) on 16 vCPUs (AMD EPYC), summing to 16 min.", "r²SCAN+U relaxation in a fixed cell, 15 runs (spin-polarised): from 45 s (22 atoms, 48 k-points, 6 steps) to 11 min (132 atoms, 6 k-points, cell with vacuum, 9 steps) on 16 vCPUs (Intel Xeon), summing to 65 min.", "r²SCAN+U single point, 3 runs (22 atoms, spin-polarised): from 49 s (48 k-points) to 51 s (63 k-points) on 4 vCPUs (Intel Xeon), summing to 2.5 min.", "r²SCAN+U single point, 19 runs (spin-polarised): from 24 s (22 atoms, 120 k-points) to 15 min (132 atoms, 6 k-points, cell with vacuum) on 16 vCPUs (Intel Xeon), summing to 62 min.", "r²SCAN+U single point (132 atoms, 40 k-points, spin-polarised, cell with vacuum): 56 min on 32 vCPUs (Intel Xeon).", "r²SCAN+U single point with band energies, 5 runs (spin-polarised, cell with vacuum): from 5.4 min (66 atoms, 16 k-points, bands at 38 k-points) to 17 min (132 atoms, 12 k-points, bands at 17 k-points) on 16 vCPUs (Intel Xeon), summing to 60 min.", "r²SCAN+U single point with band energies (22 atoms, 36 k-points, bands at 1 k-point, spin-polarised): 24 s on 4 vCPUs (Intel Xeon).", "HSE06 single point with band energies (22 atoms, 36 k-points, bands at 2 k-points, spin-polarised): 68 s on 16 vCPUs (Intel Xeon).", "HSE06 single point (66 atoms, 6 k-points, spin-polarised, cell with vacuum): 1.8 h on 32 vCPUs (Intel Xeon).", "HSE06 single point, 2 runs (44 atoms, 9 k-points, spin-polarised, cell with vacuum): 17 to 50 min each on 16 vCPUs.", "HSE06 single point, unfinished (88 atoms, 6 k-points, spin-polarised, cell with vacuum): 5.0 h on 32 vCPUs (Intel Xeon).", "Together these used 321 vCPU-hours.", "These runs were for 5 cuts of its faces together."]}}